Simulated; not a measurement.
{"formula": "GdNi4RhH7", "space_group": "F-43m", "property": "band gap", "method": {"name": "HSE06, without phonons or spin–orbit coupling", "program": "dft", "known_error": "In our tests HSE06 closed several narrow gaps, of up to 0.3 eV, and an optical one of 0.75 eV. A zero can also be false where the real crystal has a lower symmetry."}, "notes": ["The run keeps the crystal's symmetry, so it could miss a gap that needs orbitals or charges to order.", "The remaining notes are on the crystal's structure and ground state.", "r²SCAN can choose the wrong magnetic order in a metal."], "caution": "The crystal's structure or ground state is in some doubt; see the notes after the results.", "structure": {"cell": {"a": 7.426}, "sites": [["Gd", "4a", 0, 0, 0], ["Ni", "16e", 0.6257, 0.6257, 0.6257], ["Rh", "4c", 0.25, 0.25, 0.25], ["H", "4b", 0.5, 0.5, 0.5], ["H", "24g", 0.0084, 0.25, 0.25]], "relaxed_in": "r²SCAN", "starting_structure": "a calculated one, made by putting other elements into a structure from the Materials Project or the Crystallography Open Database and relaxing it with the learned potential PET-OMat"}, "values": {"band_gap_eV": 0.0}, "ground_state": {"method": "r²SCAN", "program": "dft", "energy_above_hull_meV_per_atom": 0, "band_gap_eV": 0.0, "magnetic_order": "ferrimagnetic", "kind_of_order_is_decided_in_this_method": false}, "notes_on_the_results": {"notes": ["Neither spin has a gap at the Fermi level in HSE06.", "The remaining notes are on the crystal's structure and ground state.", "The magnetic order is undecided, since the lowest states are too close to rank with confidence."]}, "run_times": {"this_property": ["HSE06 single point with band energies, 2 runs (13 atoms, 5×5×5 k-mesh, bands at 5 k-points, spin-polarised): 57 to 80 s each on 16 vCPUs (Intel Xeon).", "PBEsol+U single point, 2 runs (13 atoms, 3×3×3 k-mesh, spin-polarised): 7 s each on 4 vCPUs (Intel Xeon).", "PBEsol+U search for the lowest filling of the orbitals (13 atoms, 3×3×3 k-mesh, spin-polarised, light settings): 25 s on 4 vCPUs (Intel Xeon).", "Together these used 39 vCPU-minutes."]}}